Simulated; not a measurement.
{"formula": "LaBN2", "space_group": "P-1", "property": "relaxed structure and formation energy", "method": {"name": "r²SCAN", "program": "dft", "known_error": "On compounds other than oxides and halides in our tests, it missed measured formation enthalpies by 0.06 eV per atom and volumes by 1.6% on average. Its competing phases and elements may have used one too. Put on one zero, their energies agreed within 0.13 meV per atom in nine of ten, but about one magnetic run in fifty ended in another state."}, "notes": ["A learned potential took the relaxation's first steps, and DFT finished it. No distortion of lower symmetry was looked for, except any that an order of spins or orbitals brings, so the crystal may be unstable against one.", "The hull is built from a list of measured and predicted phases of these elements, in the same method. Most of those were relaxed by a learned potential and then loosely by DFT, which in a few left the potential's cell as it was.", "A label such as La1 counts that element's sites, in the structure's order.", "The formation energy is relative to double hcp La, α-rhombohedral B and N₂ molecules.", "The gap in r²SCAN is typically 20 to 30% too narrow, by our tests."], "structure": {"cell": {"a": 6.613, "b": 6.929, "c": 7.817, "alpha": 105.95, "beta": 90.6, "gamma": 115.89}, "sites": [["La", "2i", 0.0332, 0.2826, 0.0782], ["La", "2i", 0.0394, 0.2852, 0.5627], ["La", "2i", 0.4436, 0.1629, 0.7979], ["B", "2i", 0.2342, 0.0809, 0.2744], ["B", "2i", 0.3984, 0.7095, 0.8269], ["B", "2i", 0.3987, 0.7215, 0.5143], ["N", "2i", 0.0125, 0.0169, 0.7516], ["N", "2i", 0.2625, 0.5909, 0.3402], ["N", "2i", 0.2665, 0.5548, 0.9212], ["N", "2i", 0.2723, 0.7149, 0.6709], ["N", "2i", 0.3535, 0.1401, 0.4559], ["N", "2i", 0.356, 0.1314, 0.1218]], "relaxed_in": "r²SCAN", "before_relaxation": {"source": "a measured one from the Crystallography Open Database", "space_group": "P-1", "cell": {"a": 6.613, "b": 6.87, "c": 7.798, "alpha": 106.06, "beta": 90.55, "gamma": 115.63}, "sites": [["La", "2i", 0.0287, 0.2801, 0.0778], ["La", "2i", 0.0383, 0.2851, 0.5616], ["La", "2i", 0.4417, 0.1698, 0.799], ["B", "2i", 0.2328, 0.0788, 0.2747], ["B", "2i", 0.399, 0.7094, 0.8272], ["B", "2i", 0.3994, 0.7224, 0.5168], ["N", "2i", 0.0108, 0.0152, 0.7521], ["N", "2i", 0.2632, 0.5874, 0.3426], ["N", "2i", 0.2668, 0.5507, 0.9189], ["N", "2i", 0.2725, 0.7211, 0.6728], ["N", "2i", 0.3534, 0.138, 0.4571], ["N", "2i", 0.3565, 0.1311, 0.1215]]}}, "values": {"formation_energy_eV_per_atom": -1.564, "energy_above_hull_meV_per_atom": 0, "cohesive_energy_eV_per_atom": 6.49, "band_gap_eV": 2.47, "gap_is_direct": false, "least_direct_gap_eV": 2.65, "density_g_per_cm3": 5.78, "volume_Å3_per_atom": 12.76, "magnetic_order": "none", "dimensions_of_bonding": 3, "is_polar": false, "nearest_neighbours_Å": {"B–N": 1.44, "La–N": 2.4}, "neighbours": {"La1": "8 N at 2.40 to 2.88 Å, 6 B (3 at 2.97 to 3.04 and 3 at 3.80 to 3.94 Å) and 9 La at 3.59 to 4.09 Å [2 more B at 4.27 to 4.30 Å]", "La2": "9 N at 2.54 to 3.01 Å, 6 B (5 at 2.93 to 3.05 and 1 at 3.79 Å) and 7 La at 3.59 to 4.04 Å [2 more B at 4.20 to 4.25 Å]", "La3": "9 N (6 at 2.45 to 2.68 and 3 at 3.06 to 3.32 Å), 5 B at 2.84 to 3.22 Å and 5 La at 3.69 to 3.76 Å", "B1, B2 and B3": "3 N at 1.44 to 1.49 Å", "N1": "1 B at 1.45 Å and 5 La at 2.56 to 2.67 Å", "N2": "1 B at 1.44 Å and 4 La (3 at 2.40 to 2.54 and 1 at 3.01 Å)", "N3": "1 B at 1.44 Å and 5 La (4 at 2.49 to 2.86 and 1 at 3.32 Å)", "N4 and N6": "2 B at 1.48 to 1.49 Å (112 to 115° apart) and 4 La at 2.56 to 3.06 Å", "N5": "2 B at 1.47 and 1.48 Å (116° apart) and 3 La (1 at 2.68, 1 at 2.72 and 1 at 2.92 Å)"}, "lowest_mixture_of_other_formulas": [{"formula": "La5B4N9", "space_group": "Pbcm", "share_of_atoms": 0.9, "formation_energy_eV_per_atom": -1.571, "structure_is_from": "the Materials Project"}, {"formula": "BN", "space_group": "P6_3/mmc", "share_of_atoms": 0.1, "formation_energy_eV_per_atom": -1.379, "structure_is_from": "the Materials Project"}], "energy_above_that_mixture_meV_per_atom": -12}, "measured": ["Measured at an unlisted temperature: a = 6.613 Å, b = 6.870 Å, c = 7.798 Å, α = 106.06°, β = 90.55° and γ = 115.63° (Reckeweg and Meyer, Angewandte Chemie International Edition, 1999; COD 1510926). The relaxed volume is 0.9% larger. In the measured cell, the relaxed fractional coordinates put every atom within 0.06 Å of its measured place.", "Measured: volume 12.64 Å³/atom (diffraction)."], "notes_on_the_results": {"notes": ["Through its 8 N, La1 shares faces with 5 La, edges with 4 La and 3 B, and corners with 4 La and 5 B. Through its 9 N, La2 shares faces with 6 La, edges with 2 La and 5 B, and corners with 6 La and 3 B. Through its 9 N, La3 shares faces with 4 La, edges with 6 La and 5 B, and corners with 6 La and 4 B. Through its 3 N, B1 shares edges with 5 La, and corners with 3 La and 2 B (B–N–B 115 to 116°). Through its 3 N, B2 shares edges with 4 La, and corners with 5 La and 2 B (B–N–B 112 to 115°). Through its 3 N, B3 shares edges with 4 La, and corners with 4 La and 2 B (B–N–B 112 to 116°).", "An estimate puts this formula's other structure higher. It rests on a stored DFT result in the DFT code's r²SCAN+rVV10, shifted by a fit to the scale of the DFT code's r²SCAN. Only the shift depends on a structure that a learned potential relaxed. The nearest is in space group R-3c, and is estimated to lie about 15 meV per atom higher.", "The relaxed crystal is itself among the listed phases, one from the Materials Project, and the Materials Project or the COD lists a sample in its space group.", "No moments survive from a start with parallel spins.", "The band gap is indirect, from a point near k = (−0.42, 0.11, 0.41) to the zone-boundary point k = (0.5, −0.5, 0.5). The least direct gap lies at Γ. Here k is in the reciprocal axes of the conventional cell."]}, "run_times": {"relaxation_and_ground_state": ["The learned potential PET-MAD, first guess at the structure, which DFT may not use (24 atoms): 17 s on 4 vCPUs (AMD EPYC).", "r²SCAN single point, 2 runs (24 atoms): 14 s (48 k-points, spin-polarised) and 16 s (144 k-points) on 16 vCPUs (AMD EPYC).", "r²SCAN relaxation (24 atoms, 48 k-points, 6 steps): 13 s on 16 vCPUs (AMD EPYC).", "r²SCAN single point with band energies, 3 runs (24 atoms, 48 k-points): from 11 s (bands at 15 k-points) to 16 s (bands at 141 k-points) on 16 vCPUs (AMD EPYC), summing to 39 s.", "Together these used 23 vCPU-minutes."]}}